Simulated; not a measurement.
{"series": "A free film of a compound in the phase polar orthorhombic (Pca2₁) with (001) faces, 8 layers of cations thick, at its crystal's own lattice, with 1 × (F⁻ added on the polarisation's positive face and O replaced by F on its negative one) in the cell", "what_changes": "the compound", "about": "These values are gathered from the members' own records, and the series may have further members that aren't given here. A pair of members is compared in the methods that have both. The methods disagree on it if two put it in opposite orders, each by more than any stated margin, and it's otherwise too close to tell if one is within that margin. Signs are counted likewise. A percentage is null where the mean size is within the margin. Agreement between methods doesn't show that they're right.", "quantities": [{"quantity": "the mean surface energy of its two faces, against free HF and H2O at 0 K, in J/m²", "methods_and_checks": ["Single points, in VASP unless another code is named, on r²SCAN+rVV10 structures that the learned potential PET-MAD searched, at 0 K with static nuclei. One-shot HSE06 is HSE06's energy and levels on r²SCAN+rVV10's orbitals, without self-consistency. It hasn't been checked against measurements. A search with twice the effort, from another seed, found a lower form, by over 0.02 J/m², in 3 of 34 films with an ending or moved ions that keep their phase. The largest gain was 0.09 J/m², or 8% of their mean surface energy. The records give the forms so found, but a film with no such start may have missed as much."], "members": [{"member": "HfO2", "r²SCAN+rVV10": 1.378, "r²SCAN": 1.157, "PBEsol": 1.114, "LDA": 1.25, "one-shot HSE06": 1.084, "HSE06": 1.081}, {"member": "ZrO2", "r²SCAN+rVV10": 1.197, "r²SCAN": 0.995, "PBEsol": 0.968, "LDA": 1.106, "one-shot HSE06": 0.951, "HSE06": 0.949}, {"member": "Hf0.5Zr0.5O2", "r²SCAN+rVV10": 1.273, "r²SCAN": 1.061, "PBEsol": 1.03, "LDA": 1.171, "one-shot HSE06": 1.005, "HSE06": 1.003}], "agreement": {"margin": 0.02, "all methods": {"on_each_member's_sign": {"agree": 3, "disagree": 0}, "on_each_pair's_order": {"agree": 3, "disagree": 0}}, "r²SCAN against r²SCAN+rVV10": {"on_each_member's_sign": {"agree": 3, "disagree": 0}, "on_each_pair's_order": {"agree": 3, "disagree": 0}, "mean_difference": -0.212, "mean_absolute_difference_as_percent_of_the_mean_size": 16.5, "mean_absolute_difference_in_changes_between_members_as_percent_of_their_mean_size": 10.5}, "PBEsol against r²SCAN+rVV10": {"on_each_member's_sign": {"agree": 3, "disagree": 0}, "on_each_pair's_order": {"agree": 3, "disagree": 0}, "mean_difference": -0.245, "mean_absolute_difference_as_percent_of_the_mean_size": 19.1, "mean_absolute_difference_in_changes_between_members_as_percent_of_their_mean_size": 19.3}, "LDA against r²SCAN+rVV10": {"on_each_member's_sign": {"agree": 3, "disagree": 0}, "on_each_pair's_order": {"agree": 3, "disagree": 0}, "mean_difference": -0.107, "mean_absolute_difference_as_percent_of_the_mean_size": 8.3, "mean_absolute_difference_in_changes_between_members_as_percent_of_their_mean_size": 20.4}, "one-shot HSE06 against r²SCAN+rVV10": {"on_each_member's_sign": {"agree": 3, "disagree": 0}, "on_each_pair's_order": {"agree": 3, "disagree": 0}, "mean_difference": -0.269, "mean_absolute_difference_as_percent_of_the_mean_size": 21.0, "mean_absolute_difference_in_changes_between_members_as_percent_of_their_mean_size": 26.5}, "HSE06 against r²SCAN+rVV10": {"on_each_member's_sign": {"agree": 3, "disagree": 0}, "on_each_pair's_order": {"agree": 3, "disagree": 0}, "mean_difference": -0.272, "mean_absolute_difference_as_percent_of_the_mean_size": 21.2, "mean_absolute_difference_in_changes_between_members_as_percent_of_their_mean_size": 27.1}}}, {"quantity": "the film's energy over the compound's usual crystal, against free HF and H2O at 0 K, in meV per cation", "methods_and_checks": ["Single points, in VASP unless another code is named, on r²SCAN+rVV10 structures that the learned potential PET-MAD searched, at 0 K with static nuclei. One-shot HSE06 is HSE06's energy and levels on r²SCAN+rVV10's orbitals, without self-consistency. It hasn't been checked against measurements. A search with twice the effort, from another seed, found a lower form, by over 0.02 J/m², in 3 of 34 films with an ending or moved ions that keep their phase. The largest gain was 0.09 J/m², or 8% of their mean surface energy. The records give the forms so found, but a film with no such start may have missed as much."], "members": [{"member": "HfO2", "r²SCAN+rVV10": 326.5, "r²SCAN": 298.2, "PBEsol": 287.6, "LDA": 304.2, "one-shot HSE06": 293.5, "HSE06": 293.4}, {"member": "ZrO2", "r²SCAN+rVV10": 284.0, "r²SCAN": 257.1, "PBEsol": 253.8, "LDA": 270.4, "one-shot HSE06": 260.3, "HSE06": 260.3}, {"member": "Hf0.5Zr0.5O2", "r²SCAN+rVV10": 301.9, "r²SCAN": 274.2, "PBEsol": 268.4, "LDA": 285.5, "one-shot HSE06": 274.0, "HSE06": 274.1}], "agreement": {"margin": 3.0, "all methods": {"on_each_member's_sign": {"agree": 3, "disagree": 0}, "on_each_pair's_order": {"agree": 3, "disagree": 0}}, "r²SCAN against r²SCAN+rVV10": {"on_each_member's_sign": {"agree": 3, "disagree": 0}, "on_each_pair's_order": {"agree": 3, "disagree": 0}, "mean_difference": -27.6, "mean_absolute_difference_as_percent_of_the_mean_size": 9.1, "mean_absolute_difference_in_changes_between_members_as_percent_of_their_mean_size": 3.3}, "PBEsol against r²SCAN+rVV10": {"on_each_member's_sign": {"agree": 3, "disagree": 0}, "on_each_pair's_order": {"agree": 3, "disagree": 0}, "mean_difference": -34.2, "mean_absolute_difference_as_percent_of_the_mean_size": 11.2, "mean_absolute_difference_in_changes_between_members_as_percent_of_their_mean_size": 20.5}, "LDA against r²SCAN+rVV10": {"on_each_member's_sign": {"agree": 3, "disagree": 0}, "on_each_pair's_order": {"agree": 3, "disagree": 0}, "mean_difference": -17.4, "mean_absolute_difference_as_percent_of_the_mean_size": 5.7, "mean_absolute_difference_in_changes_between_members_as_percent_of_their_mean_size": 20.5}, "one-shot HSE06 against r²SCAN+rVV10": {"on_each_member's_sign": {"agree": 3, "disagree": 0}, "on_each_pair's_order": {"agree": 3, "disagree": 0}, "mean_difference": -28.2, "mean_absolute_difference_as_percent_of_the_mean_size": 9.3, "mean_absolute_difference_in_changes_between_members_as_percent_of_their_mean_size": 21.9}, "HSE06 against r²SCAN+rVV10": {"on_each_member's_sign": {"agree": 3, "disagree": 0}, "on_each_pair's_order": {"agree": 3, "disagree": 0}, "mean_difference": -28.2, "mean_absolute_difference_as_percent_of_the_mean_size": 9.3, "mean_absolute_difference_in_changes_between_members_as_percent_of_their_mean_size": 22.1}}}, {"quantity": "the film's gap, in eV", "methods_and_checks": ["Single points, in VASP unless another code is named, on r²SCAN+rVV10 structures that the learned potential PET-MAD searched, at 0 K with static nuclei. One-shot HSE06 is HSE06's energy and levels on r²SCAN+rVV10's orbitals, without self-consistency. The crystals' ionisation energies in HSE06, one-shot or self-consistent, against 9 from photoemission on oxides and GaN: 7% off on average (our mark is 10%), and 3 are too large in size; the changes between them are 71% off (mark 50%), and 24 of 27 go the right way. This missed our marks. A search with twice the effort, from another seed, found a lower form, by over 0.02 J/m², in 3 of 34 films with an ending or moved ions that keep their phase. The largest gain was 0.09 J/m², or 8% of their mean surface energy. The records give the forms so found, but a film with no such start may have missed as much. One-shot gaps are wider than self-consistent ones by 10% in TiO2, 32% in CeO2, and within 5% of them in our other compounds that had both."], "members": [{"member": "HfO2", "r²SCAN+rVV10": 4.19, "one-shot HSE06": 5.38, "HSE06": 5.3}, {"member": "ZrO2", "r²SCAN+rVV10": 3.67, "one-shot HSE06": 4.91, "HSE06": 4.92}, {"member": "Hf0.5Zr0.5O2", "r²SCAN+rVV10": 3.88, "one-shot HSE06": 5.13, "HSE06": 5.14}], "agreement": {"margin": 0.05, "all methods": {"on_each_member's_sign": {"agree": 3, "disagree": 0}, "on_each_pair's_order": {"agree": 3, "disagree": 0}}, "one-shot HSE06 against r²SCAN+rVV10": {"on_each_member's_sign": {"agree": 3, "disagree": 0}, "on_each_pair's_order": {"agree": 3, "disagree": 0}, "mean_difference": 1.23, "mean_absolute_difference_as_percent_of_the_mean_size": 31.3, "mean_absolute_difference_in_changes_between_members_as_percent_of_their_mean_size": 11.5}, "HSE06 against r²SCAN+rVV10": {"on_each_member's_sign": {"agree": 3, "disagree": 0}, "on_each_pair's_order": {"agree": 3, "disagree": 0}, "mean_difference": 1.21, "mean_absolute_difference_as_percent_of_the_mean_size": 30.8, "mean_absolute_difference_in_changes_between_members_as_percent_of_their_mean_size": 28.8}}}, {"quantity": "the crystal's ionisation energy through the film's faces, as their mean, in eV", "methods_and_checks": ["Single points, in VASP unless another code is named, on r²SCAN+rVV10 structures that the learned potential PET-MAD searched, at 0 K with static nuclei. One-shot HSE06 is HSE06's energy and levels on r²SCAN+rVV10's orbitals, without self-consistency. The crystals' ionisation energies in HSE06, one-shot or self-consistent, against 9 from photoemission on oxides and GaN: 7% off on average (our mark is 10%), and 3 are too large in size; the changes between them are 71% off (mark 50%), and 24 of 27 go the right way. This missed our marks. A search with twice the effort, from another seed, found a lower form, by over 0.02 J/m², in 3 of 34 films with an ending or moved ions that keep their phase. The largest gain was 0.09 J/m², or 8% of their mean surface energy. The records give the forms so found, but a film with no such start may have missed as much. One-shot gaps are wider than self-consistent ones by 10% in TiO2, 32% in CeO2, and within 5% of them in our other compounds that had both."], "members": [{"member": "HfO2", "r²SCAN+rVV10": 7.23, "one-shot HSE06": 7.99, "HSE06": 7.97}, {"member": "ZrO2", "r²SCAN+rVV10": 7.09, "one-shot HSE06": 7.84, "HSE06": 7.81}, {"member": "Hf0.5Zr0.5O2", "r²SCAN+rVV10": 7.19, "one-shot HSE06": 7.94, "HSE06": 7.92}], "agreement": {"margin": 0.05, "all methods": {"on_each_member's_sign": {"agree": 3, "disagree": 0}, "on_each_pair's_order": {"agree": 2, "disagree": 0, "too_close_to_tell": 1}}, "one-shot HSE06 against r²SCAN+rVV10": {"on_each_member's_sign": {"agree": 3, "disagree": 0}, "on_each_pair's_order": {"agree": 2, "disagree": 0, "too_close_to_tell": 1}, "mean_difference": 0.753, "mean_absolute_difference_as_percent_of_the_mean_size": 10.5, "mean_absolute_difference_in_changes_between_members_as_percent_of_their_mean_size": 7.1}, "HSE06 against r²SCAN+rVV10": {"on_each_member's_sign": {"agree": 3, "disagree": 0}, "on_each_pair's_order": {"agree": 2, "disagree": 0, "too_close_to_tell": 1}, "mean_difference": 0.73, "mean_absolute_difference_as_percent_of_the_mean_size": 10.2, "mean_absolute_difference_in_changes_between_members_as_percent_of_their_mean_size": 14.3}}}, {"quantity": "the mean surface stress, in N/m", "methods_and_checks": ["Single points, in VASP unless another code is named, on r²SCAN+rVV10 structures that the learned potential PET-MAD searched, at 0 K with static nuclei. One-shot HSE06 is HSE06's energy and levels on r²SCAN+rVV10's orbitals, without self-consistency. It hasn't been checked against measurements. A search with twice the effort, from another seed, found a lower form, by over 0.02 J/m², in 3 of 34 films with an ending or moved ions that keep their phase. The largest gain was 0.09 J/m², or 8% of their mean surface energy. The records give the forms so found, but a film with no such start may have missed as much."], "members": [{"member": "HfO2", "r²SCAN+rVV10": 0.77}, {"member": "ZrO2", "r²SCAN+rVV10": 0.86}, {"member": "Hf0.5Zr0.5O2", "r²SCAN+rVV10": 0.77}]}, {"quantity": "the vacuum's level beside the polarisation's negative face, over that beside its positive one, in eV", "methods_and_checks": ["Single points, in VASP unless another code is named, on r²SCAN+rVV10 structures that the learned potential PET-MAD searched, at 0 K with static nuclei. One-shot HSE06 is HSE06's energy and levels on r²SCAN+rVV10's orbitals, without self-consistency. It hasn't been checked against measurements. A search with twice the effort, from another seed, found a lower form, by over 0.02 J/m², in 3 of 34 films with an ending or moved ions that keep their phase. The largest gain was 0.09 J/m², or 8% of their mean surface energy. The records give the forms so found, but a film with no such start may have missed as much."], "members": [{"member": "HfO2", "r²SCAN+rVV10": 0.79, "r²SCAN": 0.78, "PBEsol": 0.75, "LDA": 0.77}, {"member": "ZrO2", "r²SCAN+rVV10": 0.94, "r²SCAN": 0.94, "PBEsol": 0.9, "LDA": 0.91}, {"member": "Hf0.5Zr0.5O2", "r²SCAN+rVV10": 0.79, "r²SCAN": 0.78, "PBEsol": 0.75, "LDA": 0.78}], "agreement": {"margin": 0.05, "all methods": {"on_each_member's_sign": {"agree": 3, "disagree": 0}, "on_each_pair's_order": {"agree": 2, "disagree": 0, "too_close_to_tell": 1}}, "r²SCAN against r²SCAN+rVV10": {"on_each_member's_sign": {"agree": 3, "disagree": 0}, "on_each_pair's_order": {"agree": 2, "disagree": 0, "too_close_to_tell": 1}, "mean_difference": -0.00667, "mean_absolute_difference_as_percent_of_the_mean_size": 0.8, "mean_absolute_difference_in_changes_between_members_as_percent_of_their_mean_size": 6.7}, "PBEsol against r²SCAN+rVV10": {"on_each_member's_sign": {"agree": 3, "disagree": 0}, "on_each_pair's_order": {"agree": 2, "disagree": 0, "too_close_to_tell": 1}, "mean_difference": -0.04, "mean_absolute_difference_as_percent_of_the_mean_size": 4.8, "mean_absolute_difference_in_changes_between_members_as_percent_of_their_mean_size": 0.0}, "LDA against r²SCAN+rVV10": {"on_each_member's_sign": {"agree": 3, "disagree": 0}, "on_each_pair's_order": {"agree": 2, "disagree": 0, "too_close_to_tell": 1}, "mean_difference": -0.02, "mean_absolute_difference_as_percent_of_the_mean_size": 2.4, "mean_absolute_difference_in_changes_between_members_as_percent_of_their_mean_size": 13.3}}}, {"quantity": "the polar shift in the film's middle, as a percentage of the crystal's", "methods_and_checks": ["Single points, in VASP unless another code is named, on r²SCAN+rVV10 structures that the learned potential PET-MAD searched, at 0 K with static nuclei. One-shot HSE06 is HSE06's energy and levels on r²SCAN+rVV10's orbitals, without self-consistency. It hasn't been checked against measurements. A search with twice the effort, from another seed, found a lower form, by over 0.02 J/m², in 3 of 34 films with an ending or moved ions that keep their phase. The largest gain was 0.09 J/m², or 8% of their mean surface energy. The records give the forms so found, but a film with no such start may have missed as much."], "members": [{"member": "HfO2", "r²SCAN+rVV10": 110.0}, {"member": "ZrO2", "r²SCAN+rVV10": 110.0}, {"member": "Hf0.5Zr0.5O2", "r²SCAN+rVV10": 110.0}]}]}